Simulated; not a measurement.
{"formula": "K2RhBr5", "space_group": "Cmcm", "property": "orbital make-up of the electronic states", "method": {"name": "r²SCAN+rVV10, with Löwdin's projections of the states", "program": "our DFT code", "known_error": "In our tests on 61 crystals, our DFT code and VASP agreed within 0.05 eV on a centre and 1 point on a share nine times in ten, but another choice of orbitals often changes a share by 10 to 60% of itself, and typically moves a centre by 0.1 eV, or by 0.3 for an early metal's d and 0.7 for a metal's p."}, "notes": ["Our DFT code projects the states on free atoms' orbitals, made orthogonal by Löwdin's method, and our own script averages over energy, so counts and shares are approximate.", "A shell's centre is the mean energy of the middle 80% of its filled states, over all its element's atoms, and its marks are the means around their 10% and 90% points. Its count includes its share of the bonds, so a formally empty shell has one too.", "Energies are from the valence-band top, and states are counted down to −12 eV, or −17 for K 3p and Br 4p. A shell may have gaps between its marks, so its centre is a mean and needn't be a level. Weight in a distant band can pull a mark far out, and the centre too.", "The shares of the highest filled and the lowest empty state are means over any states that are degenerate with them. Those within 0.3 eV can differ, since a flatter band nearby can outweigh that state.", "The rest of the states lies in shells that aren't named, such as most elements' outer s, or in no orbital, as between the atoms. Most metals' empty p shells aren't projected on, so their neighbours' counts and shares take in part of that weight.", "These states are calculated without spin–orbit coupling, which would split Br 4p."], "caution": "The crystal's structure or ground state is in some doubt; see the notes after the results.", "values": {"filled_shells": {"K 3p": {"electrons_per_atom": 6.0, "centre_eV": -12.46, "lower_mark_eV": -12.5, "upper_mark_eV": -12.4}, "Rh 4d": {"electrons_per_atom": 7.8, "centre_eV": -1.89, "lower_mark_eV": -3.9, "upper_mark_eV": -0.2}, "Br 4p": {"electrons_per_atom": 5.4, "centre_eV": -2.01, "lower_mark_eV": -4.0, "upper_mark_eV": -0.5}}, "shares_within_0.3_eV_of_the_valence_band_top_percent": {"Br 4p": 49, "Rh 4d": 49, "the rest": 1}, "shares_within_0.3_eV_of_the_conduction_band_bottom_percent": {"Rh 4d": 54, "Br 4p": 40, "the rest": 6}, "shares_of_the_highest_filled_state_percent": {"Rh 4d": 55, "Br 4p": 44, "the rest": 1}, "shares_of_the_lowest_empty_state_percent": {"Rh 4d": 58, "Br 4p": 36, "the rest": 6}}, "structure": {"cell": {"a": 11.245, "b": 9.518, "c": 9.4}, "sites": [["K", "8g", 0.2419, 0.2441, 0.25], ["Rh", "4a", 0, 0, 0], ["Br", "4c", 0, 0.9116, 0.25], ["Br", "8e", 0.2231, 0, 0], ["Br", "8f", 0, 0.259, 0.049]], "relaxed_in": "r²SCAN+rVV10", "starting_structure": "a calculated one, made by putting other elements into a structure from the Materials Project or the Crystallography Open Database and relaxing it with the learned potential PET-OMat"}, "ground_state": {"method": "r²SCAN+rVV10", "program": "our DFT code", "energy_above_hull_meV_per_atom": 37, "magnetic_order": "none"}, "notes_on_the_results": {"notes": ["The highest energy at which K 3p holds most of the states is −12.34 eV, and the next band begins 6.80 eV above that.", "The remaining notes are on the crystal's structure and ground state.", "In our tests on compounds of Rh, Ir, Pd, Pt or Au with oxygen or a halogen, so narrow a gap in r²SCAN+rVV10 was typically 45 to 65% narrower than HSE06's, which may itself be too wide."]}, "run_times": {"this_property": ["Our DFT code, r²SCAN+rVV10 single point with density of states (16 atoms, 48 k-points, 384-point k-mesh for the density of states): 41 s on 16 vCPUs (Intel Xeon)."]}}